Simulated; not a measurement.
{"material": "amorphous Sb₂₄Te₄₆Se₃₀", "family": "infrared chalcogenide glasses", "design": {"base": "Te", "second": "Se", "second_percent": 30, "third": "Sb", "third_percent": 24, "fourth": null, "fourth_percent": 0}, "nominal_atomic_percent": {"Sb": 24.0, "Se": 30.0, "Te": 46.0}, "method": "One cell of this glass, which learned potentials quenched from the melt and DFT then relaxed. One cell's values scatter about the glass's. The melts were cooled under a load, which was chosen to bring six trial glasses near their measured densities. So fast a quench leaves more disorder than a real glass has, and the composition may really crystallise or unmix. VASP then calculated the cells in r²SCAN+rVV10 at one k-point, without spin. A cell counts as relaxed if no force is over 0.15 eV/Å. A learned potential proposes how the ions follow a strain or a field, and directions in which it slides are pinned. That can leave one cell's modulus a fifth too high. The moduli are Voigt's averages, an upper bound. Neighbours are counted within 0.4 Å of the sum of their covalent radii but not across four-membered rings, and their means are over the atoms. The mean bond length averages each kind of bond's median. The formation energy is from the elements' crystals and molecules, whose runs had their own cutoff and k-meshes, with no correction. The electrons' responses are plain r²SCAN's. The spectrum is of independent electrons on a finer mesh, with the empty bands raised by HSE06's shift. Tauc's line is fitted where α is 100,000 to 400,000 per cm. The index is at 1550 nm, from that spectrum alone. The index leaves out the defects' absorption, below the Tauc gap or under 0.25 eV in r²SCAN. A nearly gapless cell's index can be a fifth from the others'.", "check_against_measurements": {"summary": "Against measurements on chalcogenide films and glasses, this method's mean error, and its root-mean-square error in a change, were: density 3% low and 4% (32 cases, and 1 with no value); Young's modulus 14% low and 20% (32 cases); index 7% high and 11% (18 cases); dielectric constant κ 4% high and 24% (8 cases, and 2 with no value); Tauc gap 22% low and 29% (27 cases). Over amorphous materials of all sorts, they were 1% high and 2% for 50 bond lengths, and 1% high and 13% for 53 coordination numbers. Between like materials the Tauc gap did no better than predicting no change. There were too few cases to judge dielectric constant κ. No formation energy or thermal conductivity was compared.", "properties": {"density": {"bar": "met", "least_change_taken_as_resolved": "10%"}, "Young's modulus": {"bar": "missed, with an error in a change of 20%, against a bar of 13% and 44% for predicting no change", "least_change_taken_as_resolved": "22%"}, "refractive index": {"bar": "missed, with an error in a change of 11%, against a bar of 3.5% and 22% for predicting no change", "least_change_taken_as_resolved": "13%"}, "mean bond length": {"bar": "missed, with an error in a change of 2.7% among films, against a bar of 2% and 22% for predicting no change", "least_change_taken_as_resolved": "4%"}, "mean coordination number": {"bar": "missed, with an error in a change of 13% (15% among films), against a bar of 10% and 69% for predicting no change", "least_change_taken_as_resolved": "17%"}}, "failed": {"Tauc gap, between like materials": "an error in a change of 29%, against a bar of 9% and 24% for predicting no change"}}, "atoms_in_the_cell": {"Sb": 24, "Se": 30, "Te": 46}, "density_g_per_cm3": 5.511, "youngs_modulus_gpa": 18.508, "mean_coordination": 2.42, "mean_bond_length_angstrom": 2.77, "formation_energy_ev_per_atom": -0.03, "bulk_modulus_gpa": 17.322, "shear_modulus_gpa": 7.0, "failures": [], "structure_from_the_learned_potential": {"cubic_cell_side_angstrom": 14.765, "positions_angstrom": {"Sb": [[8.514, 3.317, 14.547], [7.71, 6.979, 2.345], [2.52, 5.851, 11.725], [0.046, 5.002, 2.724], [2.963, 13.336, 2.132], [11.814, 9.749, 9.44], [1.359, 2.83, 10.06], [13.921, 5.938, 6.724], [6.111, 1.074, 2.324], [3.858, 4.188, 3.354], [3.315, 11.027, 6.994], [12.517, 2.556, 0.543], [10.237, 7.088, 4.929], [4.976, 10.007, 2.814], [8.73, 1.228, 5.34], [1.758, 9.013, 9.643], [5.576, 13.629, 5.347], [9.454, 13.673, 12.152], [13.109, 6.086, 10.548], [3.931, 7.624, 0.034], [4.326, 2.48, 13.721], [6.406, 6.216, 5.745], [1.698, 14.474, 12.234], [6.233, 5.621, 10.505]], "Se": [[3.386, 8.465, 7.653], [11.664, 14.147, 13.671], [7.511, 8.382, 4.803], [4.926, 7.926, 10.735], [9.345, 9.227, 10.516], [2.289, 4.604, 1.349], [5.73, 11.053, 5.977], [9.273, 1.291, 2.72], [7.808, 6.418, 8.433], [13.607, 3.739, 8.145], [10.297, 7.499, 2.365], [3.462, 1.112, 2.402], [6.992, 9.196, 1.144], [8.016, 5.905, 14.301], [10.716, 10.517, 7.033], [12.395, 5.466, 4.644], [8.278, 13.485, 5.003], [0.658, 4.029, 12.335], [0.741, 6.631, 9.357], [3.308, 10.125, 0.763], [8.542, 4.933, 4.924], [4.838, 6.558, 3.483], [14.545, 0.823, 10.402], [5.538, 12.548, 2.511], [3.44, 1.564, 11.174], [5.957, 3.449, 1.323], [6.255, 1.969, 4.865], [4.621, 5.069, 13.175], [4.142, 4.892, 9.122], [1.789, 7.769, 13.341]], "Te": [[13.916, 12.904, 5.07], [10.804, 3.658, 8.289], [10.712, 3.044, 12.62], [14.706, 13.962, 1.016], [9.204, 11.168, 13.535], [7.858, 0.11, 14.33], [10.66, 13.024, 7.715], [0.92, 7.784, 2.286], [2.118, 10.771, 4.461], [12.345, 11.688, 13.504], [11.639, 7.05, 8.238], [12.884, 8.445, 12.122], [11.687, 12.612, 10.304], [6.376, 13.071, 11.452], [4.962, 11.398, 13.289], [5.365, 14.458, 8.174], [1.917, 4.693, 5.635], [6.032, 8.542, 13.01], [11.538, 13.659, 3.777], [3.917, 13.968, 14.12], [2.631, 12.439, 10.334], [6.827, 2.147, 12.387], [14.024, 0.532, 6.553], [12.632, 9.668, 4.748], [1.546, 7.862, 4.995], [10.109, 5.477, 11.312], [14.68, 10.293, 7.898], [14.258, 1.934, 2.853], [7.898, 3.261, 8.838], [8.389, 0.411, 8.744], [10.274, 7.147, 13.509], [0.604, 1.588, 14.417], [0.452, 12.073, 13.79], [7.896, 9.028, 8.477], [0.273, 12.934, 9.019], [2.468, 2.113, 6.679], [11.17, 1.072, 9.314], [12.393, 2.012, 4.948], [2.429, 13.602, 5.133], [8.696, 12.452, 1.144], [5.042, 3.038, 7.49], [10.374, 3.586, 2.297], [6.216, 11.831, 8.951], [10.758, 11.037, 3.042], [13.253, 5.237, 0.385], [13.522, 9.563, 2.07]]}}, "structure_relaxed_by_dft": {"cubic_cell_side_angstrom": 14.982, "positions_angstrom": {"Sb": [[8.672, 3.484, 14.844], [7.743, 7.118, 2.472], [2.628, 5.906, 11.905], [0.022, 4.923, 2.857], [3.069, 13.443, 1.844], [11.959, 9.885, 9.576], [1.442, 2.841, 10.248], [13.899, 6.189, 6.87], [6.148, 1.07, 2.266], [3.77, 4.135, 3.684], [3.161, 11.268, 6.923], [12.822, 2.554, 0.524], [10.165, 7.175, 5.164], [5.06, 10.166, 2.769], [8.793, 1.285, 5.262], [1.701, 9.272, 9.783], [5.635, 13.879, 5.39], [9.771, 13.938, 12.466], [13.335, 6.266, 10.802], [4.226, 7.852, 14.892], [4.454, 2.719, 14.127], [6.41, 6.252, 5.871], [1.817, 14.764, 12.271], [6.394, 5.612, 10.496]], "Se": [[3.361, 8.748, 7.807], [11.886, 14.395, 14.077], [7.444, 8.461, 4.958], [4.861, 7.869, 10.851], [9.589, 9.415, 10.796], [2.304, 4.636, 1.597], [5.681, 11.328, 6.087], [9.43, 1.278, 2.698], [7.936, 6.74, 8.582], [13.8, 3.85, 8.196], [10.306, 7.742, 2.611], [3.512, 0.996, 2.302], [7.005, 9.271, 1.127], [8.226, 6.091, 14.673], [10.804, 10.719, 7.303], [12.265, 5.442, 4.976], [8.287, 13.724, 5.074], [0.755, 4.013, 12.558], [0.67, 6.841, 9.516], [3.353, 10.204, 0.754], [8.555, 5.009, 4.936], [4.814, 6.486, 3.719], [14.828, 0.812, 10.588], [5.611, 12.717, 2.487], [3.513, 1.625, 11.286], [5.924, 3.498, 1.343], [6.322, 2.005, 4.808], [4.777, 5.15, 13.285], [4.248, 4.899, 9.167], [1.968, 7.802, 13.554]], "Te": [[14.005, 12.856, 5.097], [11.403, 3.228, 7.475], [10.814, 3.222, 12.876], [0.125, 14.194, 0.863], [9.32, 11.496, 13.898], [7.859, 0.208, 14.452], [11.138, 13.288, 8.057], [0.853, 7.773, 2.554], [2.131, 10.72, 4.382], [12.574, 11.919, 13.91], [11.718, 7.102, 8.502], [13.08, 8.572, 12.355], [11.94, 12.694, 10.693], [6.648, 13.308, 11.577], [5.081, 11.713, 13.284], [5.528, 14.847, 8.232], [1.822, 4.481, 5.813], [6.139, 8.751, 12.884], [11.772, 13.685, 3.599], [4.124, 14.247, 14.176], [2.707, 12.716, 10.091], [6.915, 2.212, 12.677], [14.275, 0.37, 6.533], [12.616, 9.793, 5.056], [1.582, 7.928, 5.251], [10.169, 5.649, 11.639], [14.921, 10.551, 7.935], [14.595, 1.804, 2.723], [8.101, 3.482, 8.875], [8.487, 0.689, 8.864], [10.532, 7.284, 13.815], [0.811, 1.621, 14.405], [0.428, 12.296, 13.754], [7.884, 9.317, 8.957], [0.168, 13.141, 9.136], [2.64, 1.997, 6.883], [11.385, 1.208, 9.408], [12.714, 1.919, 4.917], [2.191, 13.639, 4.794], [8.868, 12.681, 1.372], [5.215, 3.03, 7.607], [10.669, 3.524, 2.305], [6.262, 12.17, 9.068], [10.752, 11.12, 3.103], [13.508, 5.271, 0.479], [13.589, 9.442, 2.393]]}}, "run_times": ["melt and quench on a learned NEP in LAMMPS, and an anneal on PET-MAD-S 1.6, 6 runs (100 atoms): 999 to 1,128 s each on 4 vCPUs (AMD EPYC).", "r²SCAN+rVV10 relaxation in VASP, 6 runs (100 atoms): 870 to 3,755 s each on 16 vCPUs (AMD EPYC, Intel Xeon).", "r²SCAN response to a field in VASP, with no result, 3 runs: 113 to 149 s each on 16 vCPUs (AMD EPYC).", "r²SCAN+rVV10 elastic constants in VASP, 6 runs (100 atoms): 985 to 1,698 s each on 16 vCPUs (AMD EPYC, Intel Xeon).", "HSE06 levels in VASP, 4 runs (100 atoms): 198 to 324 s each on 16 vCPUs (AMD EPYC, Intel Xeon).", "r²SCAN optical spectrum in VASP, 4 runs (100 atoms): 435 to 954 s each on 16 vCPUs (AMD EPYC, Intel Xeon).", "r²SCAN response to a field in VASP (100 atoms): 1,963 s on 16 vCPUs (Intel Xeon).", "r²SCAN+rVV10 force constants in VASP (100 atoms): 775 s on 16 vCPUs (AMD EPYC)."]}